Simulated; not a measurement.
{"formula": "Ba2AlSe4", "space_group": "P2_1/m", "property": "electric field gradients and quadrupole couplings", "method": {"name": "r²SCAN+rVV10", "program": "dft", "known_error": "In our tests on 74 crystals, 83 quadrupole couplings of various elements lay typically 10% from the measured ones, and within 25% four times in five, though small ones can be far off."}, "notes": ["The gradients are for atoms at rest. Vzz is the tensor's principal value of largest size. A coupling is the size of eQVzz/h, for the isotope's tabulated quadrupole moment Q (Stone, IAEA, INDC(NDS)-0833, 2021). A site's number counts its element's sites in the structure's order."], "structure": {"cell": {"a": 7.403, "b": 6.277, "c": 9.412, "beta": 108.13}, "sites": [["Ba", "2e", 0.2068, 0.25, 0.4263], ["Ba", "2e", 0.2747, 0.25, 0.9474], ["Al", "2e", 0.7444, 0.25, 0.8044], ["Se", "2e", 0.8864, 0.25, 0.0647], ["Se", "2e", 0.9276, 0.25, 0.6388], ["Se", "4f", 0.4916, 0.5108, 0.7285]], "relaxed_in": "r²SCAN+rVV10", "starting_structure": "a guess, made by putting other elements into a known structure and scaling its cell"}, "values": {"sites": {"Ba1": {"Vzz_1e21_V_per_m2": -6.09, "asymmetry": 0.42, "isotope": "137Ba", "quadrupole_coupling_size_MHz": 34.8, "highest_NQR_line_MHz": 17.9}, "Ba2": {"Vzz_1e21_V_per_m2": 3.93, "asymmetry": 0.34, "isotope": "137Ba", "quadrupole_coupling_size_MHz": 22.4, "highest_NQR_line_MHz": 11.4}, "Al": {"Vzz_1e21_V_per_m2": 2.08, "asymmetry": 0.42, "Vzz_axis": "along b", "isotope": "27Al", "quadrupole_coupling_size_MHz": 7.38, "highest_NQR_line_MHz": 2.15}, "Se1": {"Vzz_1e21_V_per_m2": 15.6, "asymmetry": 0.18}, "Se2": {"Vzz_1e21_V_per_m2": 15.9, "asymmetry": 0.35}, "Se3": {"Vzz_1e21_V_per_m2": 32.7, "asymmetry": 0.48}}}, "ground_state": {"method": "r²SCAN+rVV10", "program": "dft", "energy_above_hull_meV_per_atom": 44, "magnetic_order": "none"}, "notes_on_the_results": {"notes": ["By Löwdin's projections, Al's p orbital along the axis of Vzz holds 0.56 electrons, and the two across it 0.60 each on average. These counts move charge from anions to cations, so they compare only between sites with like neighbours, and to about 0.03 electron. In our tests an imbalance of under 0.2 electron followed the gradient poorly.", "At Ba1, Ba2, Se1, Se2 and Se3, a coarser mesh of k-points may change the gradient by up to a quarter, or by 0.04 × 10²¹ V/m² where it is small.", "The remaining notes are on the crystal's structure and ground state.", "The crystal lies 44 meV per atom above another structure of this formula, one built by analogy with a form of Ba₂GaSe₄, in space group P2_1/c."]}, "run_times": {"this_property": ["r²SCAN+rVV10 single point with electric field gradients, 2 runs (14 atoms): 21 s (216 k-points) and 31 s (440 k-points) on 16 vCPUs (AMD EPYC).", "r²SCAN+rVV10 single point (14 atoms, 216 k-points): 31 s on 16 vCPUs (AMD EPYC).", "Together these used 22 vCPU-minutes."]}}